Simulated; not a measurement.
{"formula": "La2HfFe9", "space_group": "R-3m", "property": "electric field gradients and quadrupole couplings", "method": {"name": "r²SCAN", "program": "dft", "known_error": "In our tests on 74 crystals, none a known magnet or with a U, 83 quadrupole couplings lay typically 10% from the measured ones, but small ones can be far off, and in four salts with nearly degenerate d orbitals Fe's Mössbauer splittings were mostly 1.6 to 3 times too large."}, "notes": ["The gradients are for atoms at rest. Vzz is the tensor's principal value of largest size. A coupling is the size of eQVzz/h, for the isotope's tabulated quadrupole moment Q (Stone, IAEA, INDC(NDS)-0833, 2021). A site's number counts its element's sites in the structure's order.", "Spin–orbit coupling is left out, which can move the gradients at and beside Hf. In our tests it moved some heavy elements' by next to nothing, and Bi's in Bi₂Se₃ by over half.", "At Hf, Fe1, Fe2 and Fe3, a coarser mesh of k-points may change the gradient by up to a quarter, or by 0.04 × 10²¹ V/m² where it is small.", "The gradients are those of the magnetic state, whose order, uneven filling of the orbitals or slight distortion can give a site a gradient or an asymmetry that the structure's symmetry forbids. Where it makes a site's atoms differ, the largest is given. An NQR line leaves out the hyperfine field of that order, which would split it.", "The remaining notes are on the crystal's structure and ground state.", "r²SCAN puts the magnetic metals Cr, Fe and Co too low in energy beside many of their compounds, so one that has been made can seem unstable, most of all where that element is among its competing phases.", "r²SCAN can give a metal moments that are too large, or that the real one lacks, and can choose the wrong order."], "structure": {"cell": {"a": 5.062, "c": 25.539}, "sites": [["La", "6c", 0, 0, 0.1397], ["Hf", "3a", 0, 0, 0], ["Fe", "3b", 0, 0, 0.5], ["Fe", "6c", 0, 0, 0.3328], ["Fe", "18h", 0.1648, 0.8352, 0.4104]], "relaxed_in": "r²SCAN", "starting_structure": "a guess, made by putting other elements into a known structure and scaling its cell"}, "values": {"sites": {"La": {"Vzz_1e21_V_per_m2": -17.9, "asymmetry": 0.0, "Vzz_axis": "along c", "isotope": "139La", "quadrupole_coupling_size_MHz": 89.0, "highest_NQR_line_MHz": 19.1}, "Hf": {"Vzz_1e21_V_per_m2": 20.7, "asymmetry": 0.0, "isotope": "177Hf", "quadrupole_coupling_size_MHz": 1683, "highest_NQR_line_MHz": 361}, "Fe1": {"Vzz_1e21_V_per_m2": -8.32, "asymmetry": 0.0}, "Fe2": {"Vzz_1e21_V_per_m2": -7.08, "asymmetry": 0.0}, "Fe3": {"Vzz_1e21_V_per_m2": -6.52, "asymmetry": 0.65}}}, "ground_state": {"method": "r²SCAN", "program": "dft", "energy_above_hull_meV_per_atom": 195, "magnetic_order": "ferrimagnetic"}, "run_times": {"this_property": ["r²SCAN single point with electric field gradients, 2 runs (12 atoms, spin-polarised): 37 s (1,323 k-points) and 57 s (500 k-points) on 16 vCPUs."]}}